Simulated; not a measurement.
{"formula": "AgMg2InTe4", "space_group": "I-42m", "property": "quasiparticle band gap", "method": {"name": "G₀W₀ from r²SCAN, without phonons or spin–orbit coupling, but for the values that name the coupling", "program": "dft", "known_error": "In our tests on 16 compounds of silver, whose filled d levels lie near the valence top, G₀W₀ from r²SCAN was 0.2 eV narrower than the measured gap on average."}, "notes": ["For the gap with spin–orbit coupling, each band edge is moved as the coupling moves it in r²SCAN.", "The DFT code gives the quasiparticle levels, and our own scripts extrapolate them in plane waves and k-points and interpolate them onto a denser mesh of k-points."], "structure": {"cell": {"a": 6.484, "c": 12.718}, "sites": [["Ag", "2a", 0, 0, 0], ["Mg", "4d", 0, 0.5, 0.25], ["In", "2b", 0, 0, 0.5], ["Te", "8i", 0.2496, 0.2496, 0.1259]], "relaxed_in": "r²SCAN+rVV10", "starting_structure": "a calculated one from the Alexandria database"}, "values": {"band_gap_eV": 2.42, "gap_type": "direct", "valence_top_at": "Γ", "conduction_bottom_at": "Γ", "least_direct_gap_eV": 2.42, "numerical_error_eV": 0.06, "quasiparticle_weight_at_valence_top": 0.77, "quasiparticle_weight_at_conduction_bottom": 0.79, "gap_between_the_same_states_in_r²SCAN_eV": 1.69, "gap_between_the_same_states_with_bare_exchange_eV": 7.3, "band_gap_with_spin_orbit_eV": 2.2, "least_direct_gap_with_spin_orbit_eV": 2.2}, "ground_state": {"method": "r²SCAN+rVV10", "program": "dft", "energy_above_hull_meV_per_atom": 9, "band_gap_eV": 1.65, "band_gap_with_spin_orbit_eV": 1.43, "magnetic_order": "none"}, "notes_on_the_results": {"notes": ["G₀W₀ starts from r²SCAN without rVV10, whose gap on this structure is 1.69 eV.", "On 32 k-points, with the screening and the empty bands cut off at 100 eV, G₀W₀'s gap is an unconverged 2.31 eV. Extrapolating the mesh, from 16 and 32 points, changes that by +0.04 eV. Extrapolating the basis, by runs with harder PAW files and cutoffs of up to 260 eV on a coarser mesh, and by a remainder that is fitted to higher cutoffs in small cells, changes it by +0.06 eV. The numerical error is about ±0.06 eV, mostly from the basis."]}, "run_times": {"this_property": ["G₀W₀@r²SCAN quasiparticle energies with their ground state, 4 runs (8 atoms): from 8 s (4 k-points, 665 bands, 100 eV screening cutoff) to 30 s (4 k-points, 1,349 bands, 165 eV screening cutoff) on 4 vCPUs (AMD EPYC), summing to 73 s.", "G₀W₀@r²SCAN quasiparticle energies with their ground state, 2 runs (8 atoms): 28 s (32 k-points, 665 bands, 100 eV screening cutoff) and 41 s (4 k-points, 2,607 bands, 260 eV screening cutoff) on 16 vCPUs.", "r²SCAN+rVV10 single point with band energies (8 atoms, 32 k-points, bands at 5 k-points): 6 s on 4 vCPUs (Intel Xeon 6975P-C).", "r²SCAN single point, 2 runs (8 atoms): 8 s (32 k-points) and 9 s (147 k-points) on 4 vCPUs.", "r²SCAN single point with band energies, 2 runs (8 atoms, 32 k-points): 5 s (bands at 3 k-points) and 9 s (bands at 39 k-points) on 4 vCPUs.", "r²SCAN+SOC single point with band energies (8 atoms, 32 k-points, with a search for the band edges over many further k-points): 3 s on one H100 GPU.", "Together these used 26 vCPU-minutes and 3 s of an H100."]}}